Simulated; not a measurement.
{"material": "amorphous Ni₆₁Au₂₂B₁₇", "nominal_atomic_percent": {"Au": 22.0, "B": 17.0, "Ni": 61.0}, "how_its_cells_were_made": "The learned potential PET-MAD-S 1.6 cooled 6 melts of about 100 atoms (starting temperature 3600 to 4000 K) at 98 to 110 K/ps, with its pressure corrected to DFT's, to 45% of their starting temperature, and then to 300 K in a few ps. VASP, in r²SCAN at one k-point, without spin, then relaxed each glass's atoms and volume at 0 K. So fast a quench leaves more disorder than a real glass has, and the composition may really crystallise or unmix.", "caution": "Some of these results are doubtful; see the notes after them.", "cell": "Number 3 of 6. One cell's values scatter about the glass's.", "atoms_in_the_cell": {"Au": 21, "B": 17, "Ni": 60}, "structure": {"method": "A learned potential's quench, relaxed in r²SCAN by VASP.", "cubic_cell_side_angstrom": 10.429, "positions_angstrom": {"Au": [[1.95, 3.63, 2.67], [7.97, 9.91, 9.05], [0.31, 5.52, 8.06], [10.14, 8.15, 8.89], [6.15, 1.57, 4.77], [4.41, 2.3, 6.81], [4.11, 8.46, 6.47], [4.54, 5.69, 6.82], [6.55, 7.42, 5.13], [4.56, 0.06, 2.71], [7.7, 3.76, 4.34], [2.86, 8.65, 3.53], [6.5, 9.83, 6.58], [3.84, 6.17, 4.13], [2.98, 6.39, 9.09], [0.79, 6.36, 0.3], [7.04, 1.9, 7.56], [9.25, 2.08, 6.03], [0.87, 2.36, 8.5], [9.81, 3.9, 10.16], [10.2, 10.23, 7.12]], "B": [[6.33, 4.93, 1.27], [2.27, 2.57, 6.69], [8.94, 7.04, 5.28], [5.28, 6.51, 1.57], [5.17, 1.45, 0.02], [6.36, 9.36, 2.07], [1.56, 7.35, 4.82], [6.36, 8.38, 9.51], [7.07, 5.61, 8.28], [4.03, 4.33, 9.57], [1.5, 10.24, 0.9], [3.96, 4.09, 3.49], [8.37, 1.63, 1.32], [9.93, 6.9, 2.24], [0.32, 1.6, 3.42], [3.12, 9.96, 8.82], [8.92, 9.7, 3.37]], "Ni": [[1.18, 0.01, 9.35], [10.09, 2.54, 1.83], [10.25, 0.17, 1.99], [9.28, 5.11, 5.92], [2.05, 0.69, 2.75], [3.5, 7.27, 1.27], [8.05, 10.08, 1.44], [9.27, 8.17, 0.85], [7.88, 3.58, 1.7], [7.87, 7.03, 9.53], [5.47, 3.44, 0.23], [1.55, 1.79, 0.57], [2.15, 8.58, 10.26], [3.83, 2.27, 1.46], [7.27, 1.96, 10.06], [9.61, 1.15, 10.25], [5.86, 9.99, 0.25], [6.15, 7.42, 7.85], [7.42, 4.65, 9.98], [6.94, 9.87, 3.85], [3.77, 2.2, 3.91], [3.6, 2.33, 9.42], [1.62, 1.7, 5.03], [8.64, 9.0, 5.34], [0.13, 7.58, 6.31], [8.02, 7.96, 2.92], [8.43, 6.94, 7.21], [5.38, 5.97, 10.03], [4.4, 8.49, 9.38], [2.75, 4.13, 7.87], [5.3, 7.97, 2.92], [0.98, 8.56, 1.82], [5.25, 4.05, 5.0], [10.28, 4.88, 2.14], [4.89, 0.43, 8.6], [10.2, 3.4, 4.07], [3.43, 0.18, 0.24], [8.27, 5.99, 1.35], [10.31, 7.97, 3.91], [5.67, 3.44, 2.73], [2.2, 6.41, 6.44], [6.41, 1.45, 1.78], [3.66, 0.23, 5.18], [1.6, 6.47, 2.74], [4.07, 4.92, 1.61], [6.63, 7.77, 0.93], [1.66, 9.28, 5.59], [0.82, 5.5, 4.68], [6.96, 5.2, 6.35], [8.55, 1.36, 3.36], [2.26, 4.13, 0.02], [2.03, 8.6, 7.87], [6.43, 5.77, 3.05], [10.39, 0.01, 4.48], [2.81, 4.04, 5.29], [2.43, 0.59, 7.23], [0.74, 3.74, 6.33], [8.43, 4.06, 7.9], [5.71, 4.04, 8.35], [8.89, 5.88, 3.73]]}}, "density": {"method": "The volume that VASP's r²SCAN gave after the learned potential's quench.", "known_error": "Against 31 measured amorphous metals it was 3% high on average, and its root-mean-square error in a change was 9%.", "g_per_cm3": 11.5}, "resistivity": {"method": "Calculated by the Kubo–Greenwood formula, in r²SCAN without spin, by our plane-wave PAW DFT code, at 500 eV on a shifted 3×3×3 mesh. The formula's delta function is broadened to a half-width of 0.1 eV at 1/e of its height. The conductivity is averaged over the axes. The structure is VASP's relaxed one, with no thermal motion, so the temperature enters only by the Fermi function. Spin–orbit coupling, localisation beyond the cell, and a real sample's impurities, voids and surfaces are left out.", "known_error": "It narrowly missed our bar on 93 measured amorphous metals with under 40% of Mn, Fe and Co. It was about 10% low on average, and the root-mean-square error of the logarithm was 26% (32% among films), against 53% for one constant. By a split made afterwards, the 71 that are based on transition metals give 21% against 28%, with 83% of clearly different pairs in the right order, where our bar is 85%. All ten that measure over 300 µΩ cm came out at 0.4 to 0.7 of that. Only one of the 93 held nitrogen, and none was a boride or phosphide of an early transition metal.", "cautions": ["Some of these results are doubtful; see the notes after them."], "at_300_k_microohm_cm": 95.3, "at_other_broadenings_microohm_cm": {"0.05 eV": 91.9, "0.2 eV": 108.0, "0.4 eV": 131.0}, "notes_on_the_results": {"cautions": ["In this cell, the program found no broadening at which the conductivity is level at 300 K.", "Among the 16 checked alloys that were calculated at under 100 µΩ cm, one constant did nearly as well as this method (27% against 24%), and so good a conductor can need a larger cell."]}}, "density_of_states": {"method": "Our sums over the same levels, in r²SCAN without spin, by our plane-wave PAW DFT code, each broadened by exp(−x²/s²) with s = 0.15 eV, and counting both spins.", "known_error": "It wasn't checked against measurements. A measured Sommerfeld coefficient is larger than the bare one, by the electrons' coupling to vibrations and spins.", "at_the_fermi_level_per_ev_and_atom": 0.68}, "notes_on_the_results": {"caution": ["Some or all of this alloy's cells have partly unmixed, into domains about as wide as a cell. So the values can depend on the cell's size, and needn't be a uniform glass's."]}, "run_times": ["r²SCAN ground state and Kubo–Greenwood sums in our DFT code (98 atoms): 204 s on 16 vCPUs (AMD EPYC)."]}